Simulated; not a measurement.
{"formula": "Mg2ZnN2", "space_group": "I4/mmm", "property": "phonon spectrum", "method": {"name": "harmonic phonons by finite displacements in r²SCAN", "program": "The DFT code for the forces and phonopy 4.13 for the interpolation, with our own scripts for the force constants and sums", "known_error": "In our tests of r²SCAN on insulators without moments, the highest optical frequency at Γ, without any longitudinal shift, was typically 1.3% from the measured one (91 crystals) and the entropy at 298 K 1.2% (62), with nine in ten within about 6 and 4%, but one soft polar mode was 30% too low."}, "notes": ["The force constants are from frozen waves at 13 distinct wavevectors, on a superlattice that is at least 12 Å across.", "The LO–TO splitting is from Born charges and ε∞ found by perturbation theory with r²SCAN.", "The optical frequencies at Γ are without the shift of the longitudinal modes.", "The sums over the modes are given whether or not the crystal survives to each temperature, and leave out anharmonicity and thermal expansion.", "An instability between the calculated wavevectors could be missed, as could a weak one to a uniform strain.", "The Debye temperature is that of a Debye spectrum with the same mean frequency, and can lie far from the usual one, which rests on the sound waves.", "The dispersion's lines are in the reciprocal axes of the conventional cell, and run from Γ up to the wave that doubles the primitive cell. A point with * is interpolated, which is least sure for the lowest branches, and can make a real mode imaginary. At ζ = 0 the longitudinal modes have their shift for that direction.", "Wavevectors q are in the reciprocal axes of the conventional cell."], "values": {"has_imaginary_modes": false, "highest_frequency_cm-1": 823, "optical_frequencies_at_gamma_cm-1": [165, 165, 231, 231, 356, 357, 357, 360, 360, 366, 701, 738], "highest_longitudinal_frequency_at_gamma_cm-1": 823, "frequencies_at_zone_boundary_cm-1": {"q = (0, 0, 1)": [72, 72, 116, 116, 222, 240, 240, 291, 339, 339, 364, 374, 374, 754, 818], "q = (1/2, 0, 1/2)": [114, 121, 192, 229, 241, 268, 273, 274, 297, 399, 423, 501, 502, 680, 729], "q = (1/2, 1/2, 0)": [123, 135, 159, 270, 275, 303, 306, 366, 366, 449, 465, 474, 484, 644, 693]}, "dispersion_cm-1": {"(ζ, 0, 0)": {"ζ = 0": [0, 0, 0, 165, 165, 231, 231, 356, 357, 357, 360, 366, 538, 701, 738], "ζ = 1/4*": [81, 97, 120, 181, 238, 257, 273, 321, 336, 357, 362, 460, 542, 700, 722], "ζ = 1/2": [114, 124, 187, 229, 242, 267, 269, 279, 297, 395, 432, 491, 508, 680, 729], "ζ = 3/4*": [117, 119, 129, 196, 247, 250, 254, 314, 343, 352, 368, 462, 468, 707, 789], "ζ = 1": [72, 72, 116, 116, 222, 240, 240, 291, 339, 339, 364, 374, 374, 754, 818]}, "(ζ, ζ, 0)": {"ζ = 0": [0, 0, 0, 165, 165, 231, 231, 356, 357, 357, 360, 366, 538, 701, 738], "ζ = 1/8*": [63, 85, 103, 193, 194, 248, 271, 325, 353, 375, 375, 412, 527, 699, 731], "ζ = 1/4": [112, 118, 124, 238, 248, 272, 325, 337, 351, 418, 419, 436, 506, 696, 704], "ζ = 3/8*": [120, 131, 150, 257, 262, 301, 326, 355, 364, 444, 455, 460, 489, 665, 694], "ζ = 1/2": [123, 135, 159, 270, 275, 303, 306, 366, 366, 449, 465, 474, 484, 644, 693]}, "(0, 0, ζ)": {"ζ = 0": [0, 0, 0, 165, 165, 231, 231, 356, 357, 357, 360, 360, 393, 738, 823], "ζ = 1/4*": [20, 20, 67, 159, 159, 232, 232, 351, 351, 355, 365, 365, 385, 741, 822], "ζ = 1/2": [41, 41, 131, 145, 145, 236, 236, 344, 345, 345, 370, 370, 371, 746, 821], "ζ = 3/4*": [61, 61, 127, 127, 189, 239, 239, 316, 341, 341, 365, 373, 373, 751, 819], "ζ = 1": [72, 72, 116, 116, 222, 240, 240, 291, 339, 339, 364, 374, 374, 754, 818]}}, "density_of_states": {"bin_width_cm-1": 50, "percent_of_modes": [0, 2, 13, 7, 8, 14, 10, 14, 7, 9, 2, 0, 0, 6, 5, 2, 0]}, "mean_frequency_cm-1": 351, "mean_frequency_by_element_cm-1": {"Mg": 302, "Zn": 186, "N": 483}, "debye_temperature_of_the_mean_frequency_K": 673, "widest_gap_cm-1": 101, "branch_groups": [{"branches": 13, "range_cm-1": [0, 542], "kinetic_energy_percent": {"Mg": 46, "N": 33, "Zn": 21}}, {"branches": 2, "range_cm-1": [643, 823], "kinetic_energy_percent": {"N": 88, "Zn": 10}}], "zero_point_energy_meV_per_atom": 65.3, "vibrational_free_energy_meV_per_atom": {"50 K": 65, "100 K": 64, "200 K": 56, "298 K": 40, "600 K": -44, "1000 K": -211}, "vibrational_entropy_J_per_K_mol_atoms": {"50 K": 0.8, "100 K": 3.9, "200 K": 11.7, "298 K": 18.7, "600 K": 33.8, "1000 K": 45.9}, "isochoric_heat_capacity_J_per_K_mol_atoms": {"50 K": 2.2, "100 K": 7.3, "200 K": 15.4, "298 K": 19.3, "600 K": 23.2, "1000 K": 24.3}, "isochoric_specific_heat_at_298_K_J_per_g_K": 0.681, "mean_on_site_force_constant_N_per_m": {"Mg": 140, "Zn": 230, "N": 216}, "rms_displacement_along_one_axis_at_298_K_Å": {"Mg": 0.074, "Zn": 0.082, "N": 0.075}, "rms_displacement_along_one_axis_at_0_K_Å": {"Mg": 0.051, "Zn": 0.043, "N": 0.055}, "rms_displacement_by_axis_at_298_K_Å": {"Mg": {"c": 0.07, "perpendicular to c": 0.076}, "Zn": {"c": 0.061, "perpendicular to c": 0.091}, "N": {"c": 0.068, "perpendicular to c": 0.078}}}, "structure": {"cell": {"a": 3.128, "c": 12.132}, "sites": [["Mg", "4e", 0, 0, 0.3277], ["Zn", "2a", 0, 0, 0], ["N", "4e", 0, 0, 0.1504]], "relaxed_in": "r²SCAN", "starting_structure": "a calculated one, made by putting other elements into a structure from the Materials Project or the Crystallography Open Database and relaxing it with the learned potential PET-OMat"}, "ground_state": {"method": "r²SCAN", "program": "dft", "energy_above_hull_meV_per_atom": 62, "magnetic_order": "none"}, "notes_on_the_results": {"notes": ["The zone's boundary is listed only where a wave doubles the cell. The softest mode there has 60% of its kinetic energy on Mg and 40% on N, and moves the atoms mostly perpendicular to c.", "The remaining notes are on the crystal's structure and ground state.", "The crystal lies 62 meV per atom above another structure of this formula, one from our own calculations in space group I4/mmm too but with its atoms arranged differently.", "At its size, the gap in r²SCAN is typically 20 to 40% too narrow, by our tests, and can be under half the real one."]}, "run_times": {"this_property": ["r²SCAN single point (5 atoms, 1,600 k-points): 9 s on 4 vCPUs (AMD EPYC).", "r²SCAN single point, 55 runs: from 11 s (5 atoms, 1,600 k-points) to 66 s (20 atoms, 400 k-points) on 16 vCPUs, summing to 26 min.", "r²SCAN DFPT permittivity and Born charges with their ground state (5 atoms, 400 k-points, further k-points of its own for the field's response): 21 s on 4 vCPUs (AMD EPYC).", "phonopy, phonon spectrum and thermal properties from given force constants (5 atoms): 2 s on 4 vCPUs (AMD EPYC).", "phonopy, phonon density of states from given force constants (5 atoms): 2 s on 4 vCPUs (AMD EPYC).", "phonopy, phonon dispersion from given force constants (5 atoms): 2 s on 4 vCPUs (AMD EPYC).", "Together these used 7.0 vCPU-hours."]}}